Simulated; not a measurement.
{"formula": "CuZn6Ga", "space_group": "P4/mmm", "property": "Bader charges", "method": {"name": "r²SCAN, with Bader's analysis of the density", "program": "our DFT code", "known_error": "In our tests on over 100 crystals, our DFT code's and VASP's mean charges of an element differed by 0.01 e in the median, and by about 0.3 e at most, in perchlorates, where our DFT code's match a calculation with all the electrons."}, "notes": ["Sites are numbered by element in the order of the structure's list, and are given only where an element's atoms differ by 0.05 e or more.", "A Bader charge is not an oxidation state: in a salt it's usually smaller, and in an alloy it also counts how the atoms share the space.", "Our own script averages the atoms' charges, and gives any maximum of the density on a bond between two like atoms of a non-metal or metalloid to those atoms.", "Electrons between the atoms, as in an electride, count as an atom's unless the density has a maximum there."], "values": {"mean_charges_e": {"Cu": -0.18, "Zn": 0.05, "Ga": -0.14}, "charges_of_unlike_sites_e": {"Zn1": 0.08, "Zn2": 0.02, "Zn3": 0.05}, "mean_basin_volumes_Å3": {"Cu": 13.6, "Zn": 13.9, "Ga": 16.4}}, "structure": {"cell": {"a": 3.823, "c": 7.74}, "sites": [["Cu", "1a", 0, 0, 0], ["Zn", "1c", 0.5, 0.5, 0], ["Zn", "1d", 0.5, 0.5, 0.5], ["Zn", "4i", 0, 0.5, 0.2382], ["Ga", "1b", 0, 0, 0.5]], "relaxed_in": "r²SCAN", "starting_structure": "a calculated one from the Alexandria database"}, "ground_state": {"method": "r²SCAN", "program": "our DFT code", "energy_above_hull_meV_per_atom": 74, "magnetic_order": "none"}, "run_times": {"this_property": ["Our DFT code, r²SCAN single point with Bader charges (8 atoms, 810 k-points): 42 s on 4 vCPUs (Intel Xeon)."]}}